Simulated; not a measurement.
{"film": "amorphous Ga–Zn oxide (Ga:Zn = 1:5)", "defect": "an oxygen vacancy", "method": "Plane-wave PAW DFT in VASP 6.6.1, with the potentials In_d, Ga_d_GW, Zn, O and H, at 450 eV, in a periodic amorphous cell of about 72 metal atoms, made self-consistent at the one k-point (¼, ¼, ¼). Each run begins with a rough one in PBEsol, which in a charged cell gives a BRMIX warning, as it starts from neutral atoms. Every run is a single point at a structure that r²SCAN relaxed in our DFT code, in a cell that a learned potential had quenched. A defect's structure is a minimum from a search about one site. It needn't be the lowest there, nor its charge the stable one. The cell has one defect for about 100 O, and a uniform background cancels any charge. Its O are matched to the perfect film's by the least movement, which also names any vacant site, and a distance from the defect is from the nearest of that site and its H. r²SCAN and LAK are meta-GGAs, and HSE06 is a screened hybrid. A quadrupole coupling, as NMR sees it, is C_Q = eQV_zz/h, where V_zz is the largest principal value in size of the electric field gradient at the nucleus, with the atoms at rest and no spin. η is that tensor's asymmetry, from 0 to 1, and near 1 the sign of C_Q means little. Q is 2.85783 for ²H, −25.58 for ¹⁷O, 772 for ¹¹⁵In, 107 for ⁷¹Ga and 122 for ⁶⁷Zn, in mb (Pyykkö, Mol. Phys. 116, 1328, 2018), the last good to 8%. The cores are frozen, so their polarisation is left out. The atoms described are any H, any hydroxyl's O, the nearest metal to any H on metal and, where electrons are trapped, the nearby metal or pair of metals whose spheres gain most s electrons in r²SCAN. Beside an H, those must also match the metals that hold the electrons in our DFT code. If that leaves no O or no metal, the most changed one is added, which is that within 4 Å whose 1s level the defect moves most, up or down. In, Ga and Zn count as bonded to O within 2.65, 2.35 and 2.5 Å, and to H within 2.45, 2.2 and 2.25, and H to O within 1.3.", "film's_making": "The film is modelled by 7 cubic, periodic and stoichiometric cells of 150 atoms, with no surface and no hydrogen of their own. A learned potential cooled each from a melt, at 30 K/ps from 1,900 to 700 K, at no pressure. Most compositions were cooled more slowly, but those like this one then tend to crystallise. 1 more of this film's cells was dropped for beginning to crystallise. r²SCAN relaxed the cells to zero pressure, though a cube keeps a shear stress of about 1 GPa, and aged them: it put a vacancy (neutral, and +2) or a proton at each O, or a hydride beside each metal atom, relaxed, undid that and relaxed again, and kept any form that was over 0.04 eV lower with no O–O or metal–metal bond. A wider search can still find lower ones. A sputtered or ALD film isn't made so, and its structure may differ.", "known_errors": "Against PySCF's r²SCAN with all electrons in 11 small molecules, the gradients at In, Ga and Zn were on average 10 to 12% too small with the usual potentials, and 2 to 4% with semicore ones, which free the next s and p shells. With either they were about 4% too small at O, and 3% too large at H. In four cells of amorphous InGaZnO₄, semicore potentials raised In's by 10%, Ga's by 9% and Zn's by 4%. No value here is corrected for that. In five defects' cells with the usual potentials, a cutoff of 600 eV or four k-points moved an element's in r²SCAN by under 1% on average. No larger cell was tried, and no second code has repeated a film.", "lab_check": "Against seven measured couplings of Zn, Ga and O in crystalline oxides and hydroxides, r²SCAN's median miss was 20%, which misses our bar of 15%, LAK's 20% and HSE06's 18%. r²SCAN's were 20 to 26% too small at three Ga, 43% at the one Zn, and up to 17% too large at three O. With semicore potentials, which we tried afterwards, its median miss was 18%. We found none at In or H, or in a film.", "series": "Quadrupole couplings: oxygen vacancies in amorphous Ga–Zn oxide (Ga:Zn = 1:5)", "cell": {"name": "cell 3, site 90", "atoms_with_no_defect": "Ga12 Zn60 O78", "side_Å": 12.41, "film's_density_g/cm³": 5.27}, "charge": "+2", "metals_about_the_vacant_site_in_the_perfect_film": "Zn4", "atoms_within_4_Å_of_the_defect_or_described_below,_by_their_numbers_in_this_cell,_xyz_in_Å": "the vacant site: 0.00 0.00 0.00; Zn 45: 0.82 -0.57 -1.59; O 128: 1.52 1.18 -0.57; Zn 38: -0.06 1.97 0.42; O 127: -0.89 -1.69 -0.92; Zn 22: -2.06 -0.22 -1.05; Zn 58: 0.37 -0.27 2.39; O 117: -2.44 1.15 0.10; O 109: -0.42 1.56 2.30; O 126: 2.12 -0.85 1.69; O 141: -1.06 -1.56 2.21; Ga 0: -0.98 -2.67 0.76; Zn 44: 3.03 0.04 0.14; O 119: 2.36 -1.55 -1.12; O 79: -0.69 2.79 -1.23; O 124: 0.31 0.55 -3.10; Zn 13: 2.05 -2.56 0.58; Zn 39: 1.17 2.22 -2.23; O 85: 0.52 -3.67 0.62; O 107: 1.20 3.41 1.15; O 116: -2.56 -0.37 -2.88; Zn 55: -2.63 2.67 -1.14", "about_this_form": ["A wider search in r²SCAN has since found a lower form at this site and charge."], "nuclei": [{"nucleus": "¹⁷O of atom 127", "is": "the most changed O within 4 Å", "neighbours_(and_how_many_O_each_metal_has)": "Zn at 1.88 Å (3 O), Ga at 1.94 Å (4 O), Zn at 2.13 Å (5 O), Zn at 2.15 Å (4 O)", "from_the_defect_Å": 2.12, "in_the_perfect_film": "Ga at 1.88 Å (4 O), Zn at 1.91 Å (4 O), Zn at 2.04 Å (5 O), Zn at 2.12 Å (5 O)", "moved_from_there_Å": 1.35, "in_the_perfect_film_in_r²SCAN": {"C_Q_MHz": 2.53, "η": 0.96}, "C_Q_MHz": {"r²SCAN": -1.95, "LAK": -1.84, "HSE06": -2.05}, "η": {"r²SCAN": 0.58, "LAK": 0.57, "HSE06": 0.58}}, {"nucleus": "⁶⁷Zn of atom 22", "is": "the most changed metal within 4 Å", "neighbours": "O at 1.83, 1.88 and 1.90 Å; nearest metal Zn at 2.90 Å", "from_the_defect_Å": 2.32, "in_the_perfect_film": "O at 1.91, 1.93, 1.96 and 2.00 Å; nearest metal Zn at 2.91 Å", "moved_from_there_Å": 0.41, "in_the_perfect_film_in_r²SCAN": {"C_Q_MHz": 24.0, "η": 0.63}, "C_Q_MHz": {"r²SCAN": 60.0, "LAK": 60.7, "HSE06": 60.7}, "η": {"r²SCAN": 0.31, "LAK": 0.3, "HSE06": 0.35}}], "other_atoms_within_4_Å": {"columns": "the atom (and its neighbours), its distance from the defect in Å, C_Q in MHz in the perfect film in r²SCAN, the same here in r²SCAN, LAK and HSE06, and η here in r²SCAN", "rows": ["Zn 45 (4 O) 1.87 25.6 -28.9 -29.2 -30.1 0.59", "O 128 (Zn5) 2.00 2.49 1.64 -1.63 1.67 0.94", "Zn 38 (4 O, was 5 O) 2.02 25.0 -22.1 -22.5 -23.0 0.60", "Zn 58 (4 O, was 5 O) 2.44 9.0 17.6 17.9 18.0 0.33", "O 117 (Zn3, was Zn4) 2.69 2.56 2.89 2.79 2.94 0.24", "O 109 (GaZn3) 2.81 2.01 -2.05 -1.91 -2.10 0.68", "O 126 (Zn4) 2.84 -1.97 -2.45 -2.38 -2.50 0.61", "O 141 (GaZn2, was GaZn3) 2.91 2.69 4.89 4.43 5.12 0.29", "Ga 0 (4 O) 2.94 -14.6 17.6 17.5 18.4 0.57", "Zn 44 (5 O) 3.03 -20.2 -19.8 -20.1 -20.6 0.27", "O 119 (GaZn3) 3.04 3.15 3.45 3.28 3.54 0.50", "O 79 (GaZn3) 3.13 2.40 -2.14 -2.00 -2.28 0.81", "O 124 (GaZn3) 3.16 5.17 5.07 4.70 5.26 0.07", "Zn 13 (4 O) 3.33 15.3 -16.7 -16.7 -17.3 0.97", "Zn 39 (5 O) 3.36 13.7 17.3 17.7 17.5 0.63", "O 85 (GaZn2) 3.76 4.52 3.68 3.34 3.84 0.07", "O 107 (GaZn3) 3.79 -2.48 -2.69 -2.62 -2.78 0.46", "O 116 (GaZn3) 3.87 3.26 3.19 2.98 3.34 0.71", "Zn 55 (4 O) 3.92 14.0 -13.5 -13.7 -14.0 0.97"]}, "run_times": ["r²SCAN ground state, with core levels and field gradients, in VASP, 2 runs (149 to 150 atoms): 329 to 451 s each on 16 vCPUs (AMD EPYC).", "LAK ground state, with core levels and field gradients, in VASP (149 atoms): 623 s on 16 vCPUs (AMD EPYC).", "HSE06 ground state, with core levels and field gradients, in VASP (149 atoms): 2,525 s on 16 vCPUs (AMD EPYC)."]}